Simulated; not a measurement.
{"material": "amorphous SiO₂/largely crystalline HfO₂ with an oxide layer of 50% Al and 50% Y", "family": "dipole layers between amorphous silica and largely crystalline hafnia", "design": {"dopant": "Y", "codopant": "Al", "share": 50}, "added_cations_1e14_per_cm2": {"Al": 3.63, "Y": 3.63}, "method": "Learned potentials made this structure. NEP89 quenched the two films, and PET-MAD relaxed them, and then, with every mass set to 25 u, melted the middle of the stack at 5000 K, held it at 3200 K for 4.5 ps, cooled it to 1400 K in 9 ps and then to 100 K, and relaxed it. r²SCAN at 500 eV (PAW, Γ point, dipole correction) then relaxed it for up to 12 steps, towards 0.12 eV/Å. Atoms tagged 0 stayed where the potentials put them, and those tagged 2 moved as one body. The undoped stacks' and crystalline oxides' values were calculated beforehand in the DFT code, with the same PAW files. A threshold shift is the vacuum step of a blank, which is the same stack with a layer of HfO₂, less this stack's.", "check_against_measurements": "This method missed its check: for six elements, differences between mean shifts were 0.32 V off, where 0.25 was allowed and predicting no change gives 0.44. That supports a large change's direction, and not its size. The other quantities are unchecked. Measured with Al alone, in other stacks: +40 mV for each 10¹⁴/cm² (Suarez-Segovia et al., IEEE Electron Device Letters), and +0.12 V for 0.56 nm of its oxide (Zheng et al., IEEE Transactions on Electron Devices, 2022). Measured with Y alone, in other stacks: −0.14 V for 0.1 nm of its oxide, and −0.22 V for 0.7 nm (Zheng et al., IEEE Transactions on Electron Devices, 2022).", "limits": "There is no silicon channel, gate metal or fixed charge, and the layer was put at the interface by hand. The potentials have no explicit long-range electrostatics. PET-MAD's energies favour large dipoles more than r²SCAN's do, so it probably exaggerates differences between layers. The slab's free faces can set its gap. The melt's height is fixed by an assumed volume for each oxide, which the added thickness mostly repeats.", "note": "This is one small glass. Its step scatters from glass to glass by 0.6 to 1.2 V, depending on the layer, so only the mean of many is a prediction. A state's shares are as the DFT code divides it among the atoms, and another division would give other shares.", "zero_of_the_shifts": "The blank only adds HfO₂ to HfO₂, which should shift nothing, yet its vacuum step lies 0.26 ± 0.05 V from that of the stack with no layer, for an unknown cause. So the zero of these shifts is unsure by about that much, and those from the blank were mostly more negative than the measured ones. This layer's mean shift is negative from the blank and positive from the stack with no layer, so the calculation doesn't show which way it moves a threshold.", "threshold_shift_of_all_cells_V": {"mean": -0.181, "standard_error": 0.07, "cells": 128, "mean_from_the_stack_with_no_layer": 0.084}, "r2SCAN": {"vacuum_step_hafnia_less_silica_eV": -0.825, "slab_gap_eV": 4.494, "highest_filled_state_shares": {"Si": 0.0, "O": 0.94, "Hf": 0.05, "Al": 0.0, "Y": 0.01}, "lowest_empty_state_shares": {"Si": 0.03, "O": 0.54, "Hf": 0.24, "Al": 0.04, "Y": 0.15}, "threshold_shift_V": -0.684, "largest_force_left_eV_per_angstrom": 0.07, "dopants": {"Al": {"effective_coordination_number": 4.15, "oxygen_bond_angstrom": 1.786, "share_of_its_oxygens_on_Si": 0.33, "share_of_its_oxygens_on_Hf": 0.53}, "Y": {"effective_coordination_number": 5.71, "oxygen_bond_angstrom": 2.28, "share_of_its_oxygens_on_Si": 0.38, "share_of_its_oxygens_on_Hf": 0.62}}, "Si_O_Si_bridges": 43, "oxygens_on_one_Si": 10, "O_O_bonds": 0}, "structure_from_the_learned_potentials": {"cell_angstrom": [10.5, 10.5, 29.0], "elements": "Si O O O O O O Si O Si O O Si O Si Si O O O O O O O Si O Si Si Si O Si O O Si O Si O O O Si Si O O O O O O Si Si O O O O O O Si Si O O O O O Si Si O O O O Si O Si O Si O Hf Hf O Hf Hf Hf O O Hf Hf O O Hf Hf O Hf O O O O O O O Hf O Hf Hf O O O Hf O O O O O O Hf O O Hf O O O Hf O O O Hf O O O Hf O Hf O O O O O O O Hf Hf O Hf Hf O O O O Al O O O Y O O O Y Al O Y O Y O O Al Al O O", "tags": "00010101010100010110011010101001110000010110100111100011001011001011111012222121222122121121212221111221221122111111122222211221112121211221211111111111111111111111", "positions_angstrom": [[4.192, 7.309, 6.469], [10.113, 2.678, 7.145], [5.676, 0.878, 5.347], [4.336, 4.702, 12.4], [7.445, 2.252, 6.852], [1.486, 9.866, 12.196], [2.158, 2.069, 6.623], [4.577, 8.684, 12.118], [2.629, 6.923, 6.241], [4.297, 0.766, 13.732], [1.363, 6.406, 8.569], [2.346, 5.418, 10.794], [7.486, 5.762, 8.803], [6.693, 7.176, 8.69], [5.198, 10.013, 6.166], [8.819, 0.255, 9.904], [8.448, 8.192, 6.602], [7.76, 5.219, 10.301], [5.68, 8.348, 13.294], [10.499, 6.681, 6.201], [5.989, 3.708, 5.479], [8.715, 3.119, 11.545], [3.374, 7.636, 12.438], [3.377, 1.341, 7.419], [9.657, 7.398, 18.337], [1.363, 6.176, 6.941], [0.821, 0.557, 11.424], [5.959, 2.256, 6.229], [4.202, 10.262, 12.431], [1.162, 3.162, 7.305], [6.44, 9.789, 7.187], [10.363, 4.741, 10.145], [1.0, 5.929, 10.09], [7.308, 9.409, 15.011], [8.837, 1.728, 7.449], [5.156, 6.067, 6.109], [8.263, 9.516, 9.005], [6.666, 4.734, 7.849], [5.213, 7.354, 9.307], [10.344, 6.741, 12.673], [4.788, 8.552, 5.562], [8.196, 2.044, 13.799], [4.799, 5.891, 9.981], [4.737, 2.256, 7.329], [8.112, 0.556, 11.361], [1.644, 3.34, 8.86], [6.424, 5.077, 6.255], [8.769, 1.698, 12.336], [10.41, 0.09, 10.168], [5.044, 2.127, 13.39], [1.767, 1.841, 11.107], [8.926, 6.031, 8.119], [8.643, 1.626, 9.057], [3.774, 10.405, 6.835], [3.875, 4.861, 10.875], [9.058, 4.613, 11.066], [4.245, 7.67, 8.066], [7.83, 5.786, 5.754], [5.086, 8.424, 10.574], [1.404, 4.589, 6.618], [9.532, 7.842, 13.493], [5.763, 8.973, 14.807], [8.938, 6.659, 6.609], [8.978, 0.225, 6.837], [10.309, 1.213, 12.597], [2.813, 1.052, 8.916], [0.313, 7.036, 11.122], [2.556, 2.401, 9.824], [3.814, 3.336, 10.232], [2.649, 7.273, 13.853], [9.337, 5.389, 12.51], [8.029, 9.513, 7.395], [7.789, 6.788, 19.779], [9.594, 1.392, 23.227], [4.346, 9.225, 22.126], [0.847, 7.786, 23.65], [6.095, 1.39, 23.227], [0.884, 2.902, 18.082], [9.594, 6.641, 23.226], [4.317, 9.342, 19.881], [2.596, 8.109, 21.833], [7.844, 9.228, 22.129], [2.595, 6.638, 23.223], [5.771, 6.991, 18.233], [0.842, 5.346, 23.592], [0.845, 3.975, 22.124], [9.608, 5.786, 19.646], [7.84, 5.348, 23.599], [2.708, 0.456, 19.39], [0.739, 9.44, 19.811], [7.846, 2.54, 23.653], [2.606, 9.527, 17.834], [6.095, 2.861, 21.838], [9.777, 9.939, 15.289], [7.846, 7.789, 23.653], [4.344, 7.786, 23.652], [7.843, 3.978, 22.127], [2.156, 4.523, 17.695], [7.756, 8.29, 18.35], [6.175, 0.537, 19.459], [7.829, 9.493, 20.026], [2.595, 2.858, 21.832], [4.343, 2.537, 23.651], [4.414, 8.541, 18.005], [7.84, 0.099, 23.602], [9.583, 0.139, 21.642], [0.934, 1.478, 19.582], [0.988, 6.692, 19.818], [0.847, 2.537, 23.651], [2.59, 0.134, 21.641], [2.516, 5.35, 19.481], [9.58, 1.935, 17.902], [4.354, 4.644, 19.95], [8.19, 4.006, 14.54], [8.934, 9.921, 17.84], [9.652, 5.167, 15.227], [3.391, 6.193, 14.821], [0.845, 9.225, 22.125], [9.594, 8.113, 21.838], [6.09, 0.138, 21.641], [0.842, 0.096, 23.594], [4.345, 3.976, 22.124], [2.591, 5.384, 21.64], [8.067, 3.049, 16.148], [9.498, 4.776, 17.886], [6.095, 6.638, 23.226], [6.089, 5.387, 21.64], [6.191, 5.483, 19.533], [4.408, 1.424, 19.615], [3.066, 7.01, 18.369], [4.345, 0.095, 23.597], [3.768, 3.693, 15.344], [6.096, 8.111, 21.838], [0.785, 6.833, 16.611], [9.582, 5.388, 21.641], [7.846, 3.088, 18.239], [9.564, 0.428, 19.492], [9.594, 2.862, 21.838], [2.595, 1.389, 23.224], [1.181, 8.027, 18.311], [4.344, 5.344, 23.596], [6.158, 9.586, 17.954], [7.905, 1.626, 19.855], [0.797, 4.149, 19.908], [2.76, 2.312, 15.919], [8.304, 7.358, 16.254], [6.666, 1.565, 17.705], [6.264, 4.646, 14.521], [1.114, 10.253, 14.255], [6.332, 4.478, 17.791], [2.28, 8.579, 14.673], [5.029, 10.418, 14.914], [8.167, 0.76, 16.149], [9.601, 6.223, 16.719], [7.869, 4.276, 19.977], [1.552, 5.057, 15.528], [2.552, 1.735, 17.603], [5.166, 5.677, 16.208], [2.872, 1.159, 14.524], [1.24, 6.376, 13.498], [4.776, 3.792, 13.81], [8.824, 8.496, 14.962], [5.146, 7.984, 15.938], [1.08, 2.921, 15.904]]}, "structure_after_r2SCAN": {"cell_angstrom": [10.5, 10.5, 29.0], "elements": "Si O O O O O O Si O Si O O Si O Si Si O O O O O O O Si O Si Si Si O Si O O Si O Si O O O Si Si O O O O O O Si Si O O O O O O Si Si O O O O O Si Si O O O O Si O Si O Si O Hf Hf O Hf Hf Hf O O Hf Hf O O Hf Hf O Hf O O O O O O O Hf O Hf Hf O O O Hf O O O O O O Hf O O Hf O O O Hf O O O Hf O O O Hf O Hf O O O O O O O Hf Hf O Hf Hf O O O O Al O O O Y O O O Y Al O Y O Y O O Al Al O O", "tags": "00010101010100010110011010101001110000010110100111100011001011001011111012222121222122121121212221111221221122111111122222211221112121211221211111111111111111111111", "positions_angstrom": [[4.192, 7.309, 6.469], [10.113, 2.678, 7.145], [5.676, 0.878, 5.347], [4.401, 4.69, 12.327], [7.445, 2.252, 6.852], [1.551, 9.875, 12.133], [2.158, 2.069, 6.623], [4.656, 8.725, 12.016], [2.629, 6.923, 6.241], [4.494, 0.799, 13.577], [1.363, 6.406, 8.569], [2.353, 5.353, 10.776], [7.486, 5.762, 8.803], [6.693, 7.176, 8.69], [5.198, 10.013, 6.166], [8.853, 0.246, 9.883], [8.448, 8.192, 6.602], [7.765, 5.193, 10.29], [5.822, 8.38, 13.111], [10.499, 6.681, 6.201], [5.989, 3.708, 5.479], [8.703, 3.14, 11.624], [3.469, 7.665, 12.328], [3.377, 1.341, 7.419], [9.843, 7.366, 18.113], [1.363, 6.176, 6.941], [0.87, 0.559, 11.37], [5.959, 2.256, 6.229], [4.302, 10.301, 12.295], [1.162, 3.162, 7.305], [6.44, 9.789, 7.187], [10.371, 4.69, 10.105], [1.018, 5.876, 10.06], [7.478, 9.395, 14.841], [8.837, 1.728, 7.449], [5.156, 6.067, 6.109], [8.263, 9.516, 9.005], [6.666, 4.734, 7.849], [5.213, 7.354, 9.307], [10.421, 6.75, 12.577], [4.788, 8.552, 5.562], [8.24, 1.924, 13.775], [4.8, 5.898, 9.954], [4.737, 2.256, 7.329], [8.148, 0.524, 11.334], [1.644, 3.34, 8.86], [6.424, 5.077, 6.255], [8.806, 1.65, 12.309], [10.452, 0.106, 10.109], [5.272, 2.134, 13.202], [1.806, 1.865, 11.099], [8.926, 6.031, 8.119], [8.643, 1.626, 9.057], [3.774, 10.405, 6.835], [3.899, 4.844, 10.828], [9.074, 4.6, 11.039], [4.245, 7.67, 8.066], [7.83, 5.786, 5.754], [5.135, 8.483, 10.476], [1.404, 4.589, 6.618], [9.588, 7.866, 13.32], [5.938, 8.979, 14.625], [8.938, 6.659, 6.609], [8.978, 0.225, 6.837], [10.36, 1.227, 12.522], [2.813, 1.052, 8.916], [0.347, 7.028, 11.02], [2.58, 2.411, 9.81], [3.86, 3.33, 10.164], [2.748, 7.304, 13.746], [9.411, 5.399, 12.442], [8.029, 9.513, 7.395], [7.975, 6.745, 19.532], [9.783, 1.326, 22.971], [4.535, 9.16, 21.87], [1.036, 7.721, 23.394], [6.284, 1.325, 22.971], [1.046, 2.852, 17.866], [9.783, 6.576, 22.97], [4.492, 9.289, 19.64], [2.785, 8.043, 21.577], [8.033, 9.163, 21.873], [2.784, 6.572, 22.967], [5.931, 6.961, 18.01], [1.03, 5.28, 23.336], [1.034, 3.909, 21.868], [9.795, 5.756, 19.41], [8.029, 5.282, 23.343], [2.887, 0.409, 19.165], [0.923, 9.385, 19.57], [8.035, 2.475, 23.397], [2.776, 9.496, 17.595], [6.284, 2.795, 21.582], [9.954, 9.931, 15.123], [8.035, 7.724, 23.398], [4.533, 7.721, 23.396], [8.032, 3.912, 21.871], [2.337, 4.467, 17.449], [7.929, 8.243, 18.114], [6.357, 0.489, 19.225], [8.014, 9.444, 19.783], [2.784, 2.793, 21.576], [4.532, 2.472, 23.396], [4.582, 8.514, 17.759], [8.029, 0.033, 23.346], [9.772, 0.073, 21.386], [1.106, 1.428, 19.35], [1.182, 6.638, 19.563], [1.036, 2.471, 23.395], [2.779, 0.068, 21.385], [2.706, 5.304, 19.225], [9.75, 1.888, 17.664], [4.542, 4.603, 19.686], [8.35, 3.982, 14.338], [9.102, 9.875, 17.604], [9.827, 5.122, 15.024], [3.497, 6.199, 14.674], [1.034, 9.159, 21.869], [9.782, 8.047, 21.582], [6.279, 0.072, 21.386], [1.03, 0.03, 23.338], [4.534, 3.91, 21.869], [2.78, 5.318, 21.384], [8.254, 3.074, 15.963], [9.711, 4.737, 17.661], [6.284, 6.573, 22.97], [6.278, 5.322, 21.384], [6.376, 5.452, 19.293], [4.591, 1.367, 19.399], [3.257, 6.957, 18.104], [4.534, 0.03, 23.341], [3.996, 3.697, 15.206], [6.285, 8.046, 21.582], [0.955, 6.795, 16.379], [9.771, 5.322, 21.385], [8.02, 3.057, 18.02], [9.741, 0.372, 19.248], [9.783, 2.797, 21.582], [2.784, 1.323, 22.968], [1.368, 7.978, 18.067], [4.533, 5.279, 23.34], [6.333, 9.548, 17.72], [8.089, 1.58, 19.624], [0.995, 4.093, 19.661], [2.988, 2.327, 15.769], [8.467, 7.314, 16.056], [6.826, 1.547, 17.485], [6.444, 4.648, 14.34], [1.307, 10.334, 14.204], [6.525, 4.463, 17.554], [2.43, 8.622, 14.565], [5.232, 10.434, 14.739], [8.321, 0.767, 15.944], [9.777, 6.184, 16.503], [8.056, 4.239, 19.737], [1.701, 5.006, 15.318], [2.747, 1.706, 17.412], [5.303, 5.666, 16.033], [3.098, 1.207, 14.367], [1.332, 6.427, 13.376], [4.973, 3.775, 13.672], [8.987, 8.501, 14.817], [5.303, 7.972, 15.719], [1.282, 2.85, 15.679]]}, "run_times": ["melt and quench of 2 cells with the learned potential PET-MAD, 64 runs (164 atoms): 1,967 to 5,320 s each on 4 vCPUs (AMD EPYC, Intel Xeon).", "r²SCAN relaxation, 128 runs (164 atoms): 101 to 835 s each on 16 vCPUs (AMD EPYC, Intel Xeon).", "HSE06 single point, 4 runs (164 atoms): 487 to 615 s each on 16 vCPUs (AMD EPYC)."]}